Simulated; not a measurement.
{"formula": "Sc11Nb3O24", "space_group": "P1", "property": "second-order optical susceptibility", "method": {"name": "r²SCAN perturbation theory to third order, for the electrons at low frequency with the ions held", "program": "The DFT code, with our own scripts for the figures over directions", "known_error": "In our tests on 17 crystals with gaps over 1.5 eV in r²SCAN, a main entry was typically 15% from the one measured with infrared light and at worst 3 times it, in NaNO₂, and small entries were far rougher."}, "notes": ["The response has local fields but no excitons, and keeps r²SCAN's own gap, which is about 3.7 eV on its k-mesh, though a mesh can miss the band edges.", "d is half of χ⁽²⁾, in Voigt's notation with x along a and y in the plane of a and b. Symmetry, and Kleinman's at low frequency, gives the entries that aren't listed, and all change sign in the inverted crystal.", "A powder's d is Kurtz and Perry's root mean square over orientations, which ignores phase matching. The largest d is a size, without its sign.", "Miller's ratio is the powder's d over the cube of the mean linear susceptibility.", "The remaining notes are on the crystal's structure and ground state.", "In a wide-gap oxide of Ti, V, Nb, Ta, Mo or W, the gap in r²SCAN is typically 0 to 15% below the measured edge of absorption, by our tests."], "values": {"powder_d_pm_per_V": 0.68, "largest_d_with_pump_and_harmonic_polarised_alike_pm_per_V": 1.37, "light_polarised_for_that_d": "at θ = 64° from z and φ = −74° from x", "d_pm_per_V": {"d22": -0.78, "d11": 0.63, "d33": -0.54, "d32": 0.53, "d23": -0.33, "d12": 0.27, "d14": -0.12, "d31": -0.1, "d16": -0.04, "d13": 0.02}, "refractive_indices_for_light_polarised": {"at θ = 50° from z and φ = 44° from x": 2.163, "at θ = 45° from z and φ = −101° from x": 2.212, "at θ = 72° from z and φ = 150° from x": 2.226}, "miller_ratio_pm_per_V": 0.012}, "structure": {"cell": {"a": 7.866, "b": 7.887, "c": 7.921, "alpha": 71.33, "beta": 72.25, "gamma": 72.31}, "sites": [["Sc", "1a", 0, 0, 0], ["Sc", "1a", 0.02, 0.7955, 0.6767], ["Sc", "1a", 0.1776, 0.3567, 0.8835], ["Sc", "1a", 0.2123, 0.1602, 0.5556], ["Sc", "1a", 0.3159, 0.971, 0.2177], ["Sc", "1a", 0.4994, 0.4954, 0.4864], ["Sc", "1a", 0.5347, 0.2833, 0.176], ["Sc", "1a", 0.6789, 0.8613, 0.3817], ["Sc", "1a", 0.7099, 0.6495, 0.0634], ["Sc", "1a", 0.8231, 0.4649, 0.7112], ["Sc", "1a", 0.8914, 0.1789, 0.3511], ["Nb", "1a", 0.0995, 0.5815, 0.2858], ["Nb", "1a", 0.3928, 0.6759, 0.8419], ["Nb", "1a", 0.6062, 0.0791, 0.7762], ["O", "1a", 0.0194, 0.2416, 0.7842], ["O", "1a", 0.0208, 0.3498, 0.4033], ["O", "1a", 0.0982, 0.1642, 0.1095], ["O", "1a", 0.1123, 0.9897, 0.4583], ["O", "1a", 0.1904, 0.8041, 0.1544], ["O", "1a", 0.2032, 0.8935, 0.7818], ["O", "1a", 0.2502, 0.5063, 0.0333], ["O", "1a", 0.2794, 0.5882, 0.6887], ["O", "1a", 0.3298, 0.4332, 0.3643], ["O", "1a", 0.3787, 0.2137, 0.6912], ["O", "1a", 0.4371, 0.0641, 0.3713], ["O", "1a", 0.4749, 0.1511, 0.0073], ["O", "1a", 0.52, 0.7443, 0.285], ["O", "1a", 0.5157, 0.8382, 0.8952], ["O", "1a", 0.588, 0.6626, 0.6169], ["O", "1a", 0.6056, 0.4887, 0.9466], ["O", "1a", 0.6918, 0.3027, 0.6441], ["O", "1a", 0.6911, 0.4024, 0.2686], ["O", "1a", 0.742, 0.9841, 0.5552], ["O", "1a", 0.7774, 0.0793, 0.1919], ["O", "1a", 0.8303, 0.9384, 0.8685], ["O", "1a", 0.8809, 0.7072, 0.1903], ["O", "1a", 0.9333, 0.5636, 0.8676], ["O", "1a", 0.9698, 0.6586, 0.5079]], "relaxed_in": "r²SCAN", "starting_structure": "a calculated one from the Materials Project"}, "ground_state": {"method": "r²SCAN", "program": "dft", "energy_above_hull_meV_per_atom": 8, "magnetic_order": "none"}, "run_times": {"this_property": ["r²SCAN DFPT Raman tensors and χ⁽²⁾ with their ground state (38 atoms, 2×2×2 k-mesh, 3×3×3 k-mesh for the density and further k-points of its own for the field's response): 9.4 min on 16 vCPUs (Intel Xeon)."]}}